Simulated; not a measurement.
{"formula": "Ba2AuZn3Al4", "space_group": "P-4m2", "property": "Bader charges", "method": {"name": "r²SCAN, with Bader's analysis of the density", "program": "our DFT code", "known_error": "In our tests on over 100 crystals, our DFT code's and VASP's mean charges of an element differed by 0.01 e in the median, and by about 0.3 e at most, in perchlorates, where our DFT code's match a calculation with all the electrons."}, "notes": ["Sites are numbered by element in the order of the structure's list, and are given only where an element's atoms differ by 0.05 e or more.", "A Bader charge is not an oxidation state: in a salt it's usually smaller, and in an alloy it also counts how the atoms share the space.", "Our own script averages the atoms' charges, and gives any maximum of the density on a bond between two like atoms of a non-metal or metalloid to those atoms.", "Electrons between the atoms, as in an electride, count as an atom's unless the density has a maximum there.", "The values leave out spin–orbit coupling."], "values": {"mean_charges_e": {"Ba": 1.2, "Au": -1.93, "Zn": -0.92, "Al": 0.57}, "charges_of_unlike_sites_e": {"Zn1": -0.65, "Zn2": -1.05, "Al1": 0.36, "Al2": 0.35, "Al3": 0.79}, "mean_basin_volumes_Å3": {"Ba": 26.3, "Au": 31.7, "Zn": 24.0, "Al": 17.5}}, "structure": {"cell": {"a": 4.517, "c": 11.09}, "sites": [["Ba", "2g", 0, 0.5, 0.2484], ["Au", "1a", 0, 0, 0], ["Zn", "1b", 0.5, 0.5, 0], ["Zn", "2g", 0, 0.5, 0.6297], ["Al", "1c", 0.5, 0.5, 0.5], ["Al", "1d", 0, 0, 0.5], ["Al", "2g", 0, 0.5, 0.8816]], "relaxed_in": "r²SCAN", "starting_structure": "a calculated one from the Alexandria database"}, "ground_state": {"method": "r²SCAN", "program": "our DFT code", "energy_above_hull_meV_per_atom": 57, "magnetic_order": "none"}, "run_times": {"this_property": ["Our DFT code, r²SCAN single point with Bader charges (10 atoms, 384 k-points): 32 s on 4 vCPUs (AMD EPYC)."]}}